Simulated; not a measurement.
{"formula": "Ba2HfF8", "space_group": "Cm", "property": "orbital make-up of the electronic states", "method": {"name": "r²SCAN, with Löwdin's projections of the states", "program": "our DFT code", "known_error": "In our tests on 61 crystals, our DFT code and VASP agreed within 0.05 eV on a centre and 1 point on a share nine times in ten, but another choice of orbitals often changes a share by 10 to 60% of itself, and typically moves a centre by 0.1 eV, or by 0.3 for an early metal's d and 0.7 for a metal's p."}, "notes": ["Our DFT code projects the states on free atoms' orbitals, made orthogonal by Löwdin's method, and our own script averages over energy, so counts and shares are approximate.", "A shell's centre is the mean energy of the middle 80% of its filled states, over all its element's atoms, and its marks are the means around their 10% and 90% points. Its count includes its share of the bonds, so a formally empty shell has one too.", "What a shell has below the lowest energy that is counted, as in the 2s bands of N, O and F, is left out, so its count can be short.", "Energies are from the valence-band top, and states are counted down to −12 eV, or −17 for Ba 5p. A shell may have gaps between its marks, so its centre is a mean and needn't be a level. Weight in a distant band can pull a mark far out, and the centre too.", "The shares of the highest filled and the lowest empty state are means over any states that are degenerate with them. Those within 0.3 eV can differ, since a flatter band nearby can outweigh that state.", "The rest of the states lies in shells that aren't named, such as most elements' outer s, or in no orbital, as between the atoms. Most metals' empty p shells aren't projected on, so their neighbours' counts and shares take in part of that weight.", "The empty d shell of Ba is projected on for the shares, and not for the counts.", "The d shell of Ba is wide enough to take in part of the neighbours' states, so its weight in the filled states can be too high.", "These states are calculated without spin–orbit coupling, which would split Ba 5p and Hf 5d.", "The remaining notes are on the crystal's structure and ground state.", "The gap of a halide in r²SCAN is typically 25 to 35% too narrow, by our tests."], "caution": "The crystal's structure or ground state is in some doubt; see the notes after the results.", "structure": {"cell": {"a": 6.472, "b": 15.354, "c": 4.185, "beta": 125.24}, "sites": [["Ba", "4b", 0, 0.1666, 0], ["Hf", "2a", 0.4895, 0, 0.0736], ["F", "2a", 0.1767, 0, 0.0805], ["F", "2a", 0.6103, 0, 0.6642], ["F", "4b", 0.0032, 0.271, 0.4946], ["F", "4b", 0.2701, 0.4101, 0.305], ["F", "4b", 0.2982, 0.1046, 0.748]], "relaxed_in": "r²SCAN", "starting_structure": "a calculated one from the Alexandria database"}, "values": {"filled_shells": {"Ba 5p": {"electrons_per_atom": 5.9, "centre_eV": -8.27, "lower_mark_eV": -8.5, "upper_mark_eV": -7.0}, "Hf 5d": {"electrons_per_atom": 1.4, "centre_eV": -3.03, "lower_mark_eV": -3.7, "upper_mark_eV": -2.1}, "F 2p": {"electrons_per_atom": 5.7, "centre_eV": -1.45, "lower_mark_eV": -3.3, "upper_mark_eV": -0.2}}, "shares_within_0.3_eV_of_the_valence_band_top_percent": {"F 2p": 94, "Ba 5d": 2, "the rest": 4}, "shares_within_0.3_eV_of_the_conduction_band_bottom_percent": {"Hf 5d": 79, "F 2p": 12, "Ba 5d": 5, "the rest": 4}, "shares_of_the_highest_filled_state_percent": {"F 2p": 97, "Ba 5d": 1, "the rest": 2}, "shares_of_the_lowest_empty_state_percent": {"Hf 5d": 77, "F 2p": 10, "Ba 5d": 9, "the rest": 4}}, "ground_state": {"method": "r²SCAN", "program": "our DFT code", "energy_above_hull_meV_per_atom": 59, "magnetic_order": "none"}, "notes_on_the_results": {"notes": ["The highest energy at which Ba 5p holds most of the states is −8.06 eV, and the next band begins 4.05 eV above that.", "The remaining notes are on the crystal's structure and ground state.", "The crystal lies 59 meV per atom above another structure of this formula, one built by analogy with a form of Ba₂ZrF₈, in space group Pnma."]}, "run_times": {"this_property": ["Our DFT code, r²SCAN single point with density of states, 2 runs (11 atoms, 6×6×6 k-mesh, 14×14×14 k-mesh for the density of states): 76 to 82 s each on 16 vCPUs (AMD EPYC).", "Of these, the runs added for the analysis of the shells (methods run: r²SCAN) used 20 vCPU-minutes.", "Of these, the runs added for the analysis of the band edges (methods run: r²SCAN) used 22 vCPU-minutes.", "A calculation may also rest on runs that weren't added for it."]}}